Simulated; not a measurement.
{"material": "amorphous SiO₂/largely crystalline HfO₂ with an oxide layer of 50% Ba and 50% Rb", "family": "dipole layers between amorphous silica and largely crystalline hafnia", "design": {"dopant": "Ba", "codopant": "Rb", "share": 50}, "added_cations_1e14_per_cm2": {"Ba": 3.63, "Rb": 3.63}, "method": "Learned potentials made this structure. NEP89 quenched the two films, and PET-MAD relaxed them, and then, with every mass set to 25 u, melted the middle of the stack at 5000 K, held it at 3200 K for 4.5 ps, cooled it to 1400 K in 9 ps and then to 100 K, and relaxed it. r²SCAN at 500 eV (PAW, Γ point, dipole correction) then relaxed it for up to 12 steps, towards 0.12 eV/Å. Atoms tagged 0 stayed where the potentials put them, and those tagged 2 moved as one body. The undoped stacks' and crystalline oxides' values were calculated beforehand in the DFT code, with the same PAW files. A threshold shift is the vacuum step of a blank, which is the same stack with a layer of HfO₂, less this stack's.", "check_against_measurements": "This method missed its check: for six elements, differences between mean shifts were 0.32 V off, where 0.25 was allowed and predicting no change gives 0.44. That supports a large change's direction, and not its size. The other quantities are unchecked. No measured shift was compared for Ba. No measured shift was compared for Rb.", "limits": "There is no silicon channel, gate metal or fixed charge, and the layer was put at the interface by hand. The potentials have no explicit long-range electrostatics. PET-MAD's energies favour large dipoles more than r²SCAN's do, so it probably exaggerates differences between layers. The slab's free faces can set its gap. The melt's height is fixed by an assumed volume for each oxide, which the added thickness mostly repeats.", "note": "This is one small glass. Its step scatters from glass to glass by 0.6 to 1.2 V, depending on the layer, so only the mean of many is a prediction. A state's shares are as the DFT code divides it among the atoms, and another division would give other shares.", "zero_of_the_shifts": "The blank only adds HfO₂ to HfO₂, which should shift nothing, yet its vacuum step lies 0.26 ± 0.05 V from that of the stack with no layer, for an unknown cause. So the zero of these shifts is unsure by about that much, and those from the blank were mostly more negative than the measured ones.", "threshold_shift_of_all_cells_V": {"mean": -1.64, "standard_error": 0.106, "cells": 126, "mean_from_the_stack_with_no_layer": -1.378}, "r2SCAN": {"vacuum_step_hafnia_less_silica_eV": 0.241, "slab_gap_eV": 3.817, "highest_filled_state_shares": {"O": 0.93, "Si": 0.0, "Hf": 0.03, "Ba": 0.04, "Rb": 0.0}, "lowest_empty_state_shares": {"O": 0.64, "Si": 0.19, "Hf": 0.02, "Ba": 0.07, "Rb": 0.08}, "threshold_shift_V": -1.83, "largest_force_left_eV_per_angstrom": 0.102, "dopants": {"Ba": {"effective_coordination_number": 5.03, "oxygen_bond_angstrom": 2.665, "share_of_its_oxygens_on_Si": 0.17, "share_of_its_oxygens_on_Hf": 0.89}, "Rb": {"effective_coordination_number": 6.73, "oxygen_bond_angstrom": 2.872, "share_of_its_oxygens_on_Si": 0.75, "share_of_its_oxygens_on_Hf": 0.46}}, "Si_O_Si_bridges": 44, "oxygens_on_one_Si": 8, "O_O_bonds": 0}, "structure_from_the_learned_potentials": {"cell_angstrom": [10.5, 10.5, 29.0], "elements": "O Si O O Si O O O O O O O Si Si O O Si Si O O Si O O O O O O Si Si O Si Si O Si Si Si O Si O O O Si Si O O O O O Si Si O O Si Si O O O O O O Si O O O O Si O O O O Si O O O O Hf O O Hf O O O O O O O Hf O O O O O O Hf O O O O Hf O O O Hf Hf O O Hf Hf O O O O O O O O Hf O Hf O Hf Hf O Hf O Hf O Hf O Hf Hf O Hf O O Hf O Hf Hf O O Hf O Hf O Ba Rb O O Rb O O O Rb Rb Ba Ba Ba", "tags": "11101010001001110000010010011111101100010101111100010010000101001011001012222211221111222121212211221211112221111112122212222121211121212221121111111111111111", "positions_angstrom": [[3.278, 5.413, 10.387], [0.262, 9.531, 13.46], [10.091, 2.33, 10.771], [10.174, 3.996, 5.108], [6.574, 1.04, 11.76], [6.128, 1.006, 5.585], [5.963, 1.383, 10.245], [4.032, 7.667, 8.209], [0.287, 7.834, 7.423], [8.171, 8.088, 7.773], [6.245, 9.957, 11.931], [9.475, 1.37, 5.499], [5.433, 10.312, 6.48], [3.179, 4.088, 9.378], [9.729, 8.209, 9.706], [1.824, 8.326, 10.156], [9.619, 8.668, 8.173], [2.504, 10.096, 6.741], [2.319, 4.42, 5.486], [2.261, 8.677, 5.939], [0.765, 8.012, 5.879], [6.913, 6.858, 9.896], [1.303, 0.606, 6.368], [10.314, 9.224, 5.268], [7.889, 6.417, 12.469], [5.412, 8.695, 6.162], [7.575, 3.194, 5.409], [1.931, 4.129, 13.5], [4.94, 9.051, 11.907], [4.298, 3.304, 10.301], [6.654, 6.507, 11.501], [9.217, 1.036, 10.417], [10.22, 4.606, 9.753], [4.936, 7.294, 6.905], [4.309, 4.521, 11.416], [0.558, 3.574, 10.633], [6.409, 2.52, 7.712], [6.594, 1.3, 8.773], [6.242, 6.45, 7.352], [1.83, 3.226, 9.663], [8.523, 5.543, 8.331], [0.348, 8.888, 10.624], [10.264, 0.127, 6.152], [8.223, 1.154, 9.135], [0.994, 4.004, 12.122], [1.395, 0.119, 13.209], [5.769, 5.095, 11.601], [5.44, 7.523, 12.044], [9.132, 2.937, 5.816], [0.816, 5.0, 5.74], [6.099, 10.469, 7.963], [0.102, 8.506, 12.163], [6.217, 2.586, 6.087], [9.75, 4.507, 8.205], [1.505, 5.431, 14.302], [9.269, 3.171, 7.42], [0.504, 5.069, 7.338], [4.152, 6.164, 6.028], [0.719, 6.55, 5.175], [4.201, 9.165, 10.416], [3.755, 4.588, 6.259], [3.491, 4.236, 12.809], [2.544, 9.824, 8.333], [3.454, 4.271, 7.822], [10.474, 10.463, 10.39], [7.463, 6.754, 8.345], [6.081, 1.97, 12.913], [8.228, 0.926, 11.681], [3.888, 0.28, 6.339], [4.923, 3.544, 5.76], [3.197, 8.652, 9.256], [9.679, 10.195, 7.615], [10.068, 0.713, 20.352], [2.854, 2.381, 21.872], [0.128, 2.372, 22.067], [4.258, 7.622, 22.363], [2.886, 0.624, 23.823], [8.138, 0.624, 23.824], [6.012, 2.278, 19.826], [4.735, 9.605, 18.15], [0.122, 5.869, 22.072], [8.132, 4.123, 23.838], [9.994, 4.075, 20.255], [2.017, 4.167, 19.81], [10.499, 2.263, 18.304], [1.064, 0.362, 16.058], [9.505, 4.119, 22.363], [2.882, 4.121, 23.833], [0.447, 0.617, 23.882], [8.136, 5.686, 17.825], [2.846, 5.866, 21.875], [7.246, 8.242, 18.871], [8.095, 5.867, 21.877], [9.367, 4.149, 18.174], [8.105, 2.383, 21.877], [0.129, 9.367, 22.064], [8.603, 0.55, 16.731], [4.751, 7.73, 20.332], [1.596, 2.372, 23.455], [8.135, 7.62, 23.828], [1.86, 7.678, 19.548], [5.694, 7.627, 23.892], [0.823, 9.357, 19.909], [9.917, 9.534, 16.175], [5.229, 2.094, 18.039], [7.833, 2.867, 18.797], [4.258, 4.123, 22.362], [6.847, 2.375, 23.46], [5.375, 9.372, 22.071], [4.952, 3.897, 20.296], [4.633, 0.714, 20.227], [7.169, 0.466, 19.684], [9.879, 7.59, 20.229], [0.936, 8.571, 14.617], [0.187, 7.796, 16.933], [0.444, 7.62, 23.887], [3.701, 0.871, 18.07], [5.698, 0.623, 23.885], [9.51, 7.618, 22.36], [5.691, 4.123, 23.891], [5.802, 9.328, 19.785], [4.264, 0.625, 22.359], [2.883, 7.62, 23.83], [6.842, 5.872, 23.463], [5.379, 2.376, 22.07], [8.803, 0.932, 18.675], [5.371, 5.875, 22.076], [9.079, 7.452, 18.188], [2.852, 9.37, 21.874], [1.055, 5.886, 20.122], [1.058, 2.346, 16.327], [10.028, 3.74, 16.277], [1.595, 9.367, 23.455], [8.358, 8.178, 16.293], [8.104, 9.37, 21.875], [1.122, 2.424, 20.018], [0.441, 4.119, 23.889], [9.515, 0.619, 22.357], [6.845, 9.372, 23.457], [1.997, 0.536, 19.391], [9.952, 9.608, 18.417], [1.591, 5.867, 23.459], [3.568, 8.271, 15.524], [2.746, 9.865, 14.813], [3.826, 0.524, 16.014], [6.204, 5.864, 19.571], [4.902, 2.91, 15.222], [2.548, 2.559, 17.498], [3.937, 9.533, 13.07], [8.668, 2.122, 14.158], [0.166, 5.739, 18.364], [9.376, 9.943, 14.154], [1.875, 2.846, 14.476], [2.609, 7.119, 12.629], [2.922, 1.128, 11.315], [2.274, 6.578, 16.778], [6.048, 9.221, 16.051], [9.434, 6.404, 14.467]]}, "structure_after_r2SCAN": {"cell_angstrom": [10.5, 10.5, 29.0], "elements": "O Si O O Si O O O O O O O Si Si O O Si Si O O Si O O O O O O Si Si O Si Si O Si Si Si O Si O O O Si Si O O O O O Si Si O O Si Si O O O O O O Si O O O O Si O O O O Si O O O O Hf O O Hf O O O O O O O Hf O O O O O O Hf O O O O Hf O O O Hf Hf O O Hf Hf O O O O O O O O Hf O Hf O Hf Hf O Hf O Hf O Hf O Hf Hf O Hf O O Hf O Hf Hf O O Hf O Hf O Ba Rb O O Rb O O O Rb Rb Ba Ba Ba", "tags": "11101010001001110000010010011111101100010101111100010010000101001011001012222211221111222121212211221211112221111112122212222121211121212221121111111111111111", "positions_angstrom": [[3.382, 5.389, 10.368], [0.295, 9.392, 13.333], [10.169, 2.261, 10.731], [10.174, 3.996, 5.108], [6.636, 0.89, 11.728], [6.128, 1.006, 5.585], [5.987, 1.338, 10.253], [4.032, 7.667, 8.209], [0.287, 7.834, 7.423], [8.171, 8.088, 7.773], [6.385, 9.781, 11.752], [9.475, 1.37, 5.499], [5.433, 10.312, 6.48], [3.22, 4.073, 9.373], [9.729, 8.139, 9.675], [1.835, 8.257, 10.097], [9.619, 8.668, 8.173], [2.504, 10.096, 6.741], [2.319, 4.42, 5.486], [2.261, 8.677, 5.939], [0.765, 8.012, 5.879], [6.932, 6.859, 9.884], [1.303, 0.606, 6.368], [10.314, 9.224, 5.268], [7.935, 6.402, 12.459], [5.412, 8.695, 6.162], [7.575, 3.194, 5.409], [2.081, 3.99, 13.44], [5.022, 8.956, 11.806], [4.38, 3.273, 10.209], [6.714, 6.455, 11.481], [9.254, 0.998, 10.375], [10.232, 4.556, 9.752], [4.936, 7.294, 6.905], [4.432, 4.467, 11.351], [0.602, 3.529, 10.618], [6.409, 2.52, 7.712], [6.594, 1.3, 8.773], [6.242, 6.45, 7.352], [1.876, 3.216, 9.645], [8.523, 5.543, 8.331], [0.361, 8.821, 10.568], [10.264, 0.127, 6.152], [8.231, 1.166, 9.112], [1.067, 3.962, 12.098], [1.462, -0.073, 13.015], [5.909, 4.993, 11.529], [5.44, 7.408, 11.984], [9.132, 2.937, 5.816], [0.816, 5.0, 5.74], [6.099, 10.469, 7.963], [0.092, 8.362, 12.065], [6.217, 2.586, 6.087], [9.75, 4.507, 8.205], [1.717, 5.265, 14.302], [9.269, 3.171, 7.42], [0.504, 5.069, 7.338], [4.152, 6.164, 6.028], [0.719, 6.55, 5.175], [4.232, 9.134, 10.36], [3.755, 4.588, 6.259], [3.617, 4.131, 12.722], [2.544, 9.824, 8.333], [3.454, 4.271, 7.822], [10.477, 10.39, 10.313], [7.463, 6.754, 8.345], [6.092, 1.706, 12.942], [8.281, 0.89, 11.647], [3.888, 0.28, 6.339], [4.923, 3.544, 5.76], [3.195, 8.639, 9.24], [9.679, 10.195, 7.615], [10.275, 0.392, 20.1], [3.058, 2.048, 21.61], [0.332, 2.04, 21.804], [4.462, 7.289, 22.1], [3.09, 0.291, 23.561], [8.342, 0.292, 23.561], [6.202, 1.968, 19.592], [4.996, 9.312, 17.834], [0.326, 5.536, 21.809], [8.336, 3.79, 23.575], [10.181, 3.758, 20.001], [2.197, 3.856, 19.597], [10.647, 1.956, 18.056], [1.17, 0.138, 15.88], [9.709, 3.787, 22.1], [3.086, 3.788, 23.57], [0.651, 0.285, 23.619], [8.322, 5.37, 17.509], [3.049, 5.534, 21.613], [7.47, 7.91, 18.701], [8.299, 5.534, 21.614], [9.544, 3.841, 17.945], [8.308, 2.05, 21.614], [0.332, 9.034, 21.801], [8.648, 0.24, 16.564], [4.951, 7.394, 20.05], [1.8, 2.039, 23.192], [8.338, 7.287, 23.565], [2.036, 7.363, 19.284], [5.897, 7.294, 23.63], [1.008, 9.04, 19.684], [10.021, 9.262, 16.005], [5.428, 1.79, 17.796], [8.013, 2.573, 18.601], [4.462, 3.791, 22.099], [7.05, 2.042, 23.197], [5.578, 9.039, 21.808], [5.144, 3.587, 20.038], [4.806, 0.388, 19.952], [7.348, 0.151, 19.496], [10.079, 7.257, 19.978], [0.963, 8.414, 14.462], [0.307, 7.474, 16.677], [0.647, 7.288, 23.625], [3.911, 0.551, 17.893], [5.902, 0.291, 23.622], [9.714, 7.285, 22.097], [5.895, 3.79, 23.628], [5.996, 8.989, 19.514], [4.468, 0.292, 22.096], [3.086, 7.287, 23.567], [7.046, 5.54, 23.2], [5.583, 2.043, 21.807], [8.961, 0.628, 18.484], [5.575, 5.542, 21.814], [9.253, 7.131, 17.969], [3.056, 9.038, 21.612], [1.234, 5.561, 19.883], [1.25, 2.093, 16.172], [10.205, 3.457, 16.042], [1.798, 9.035, 23.192], [8.472, 7.915, 16.081], [8.308, 9.038, 21.612], [1.334, 2.101, 19.749], [0.644, 3.786, 23.626], [9.719, 0.287, 22.094], [7.048, 9.039, 23.194], [2.18, 0.179, 19.151], [10.121, 9.3, 18.181], [1.794, 5.534, 23.196], [3.649, 8.091, 15.26], [2.825, 9.704, 14.651], [3.935, 0.335, 15.817], [6.474, 5.53, 19.386], [4.968, 2.798, 15.187], [2.688, 2.248, 17.429], [4.071, 9.506, 12.962], [8.648, 1.941, 14.212], [0.343, 5.418, 18.12], [9.428, 9.843, 14.023], [2.08, 2.646, 14.32], [2.628, 7.029, 12.569], [3.055, 1.14, 11.366], [2.504, 6.432, 16.688], [6.264, 9.166, 15.646], [9.583, 6.086, 14.463]]}, "run_times": ["melt and quench of 2 cells with the learned potential PET-MAD, 64 runs (158 atoms): 2,030 to 7,822 s each on 4 vCPUs (AMD EPYC, Intel Xeon).", "r²SCAN relaxation, 126 runs (158 atoms): 132 to 1,208 s each on 16 vCPUs (AMD EPYC, Intel Xeon).", "HSE06 single point, 4 runs (158 atoms): 403 to 913 s each on 16 vCPUs (AMD EPYC, Intel Xeon)."]}